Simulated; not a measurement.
{"material": "amorphous Ge₃₁Sb₁₆Se₅₃", "nominal_atomic_percent": {"Ge": 31.0, "Sb": 16.0, "Se": 53.0}, "how_its_cells_were_made": "A learned potential (a NEP) cooled 6 melts of about 100 atoms (starting temperature 1200 K) at 0.7 K/ps, under 0.3 GPa, and another, PET-MAD, annealed them. VASP, in r²SCAN+rVV10 without spin, then relaxed each glass's atoms and volume at 0 K. The melts were cooled under a load, which was chosen to bring six trial glasses near their measured densities. So fast a quench leaves more disorder than a real glass has, and the composition may really crystallise or unmix.", "cell": "Number 5 of 6. One cell's values scatter about the glass's.", "atoms_in_the_cell": {"Ge": 31, "Sb": 16, "Se": 53}, "structure": {"method": "A learned potential's quench, last relaxed in r²SCAN+rVV10 by our DFT code.", "cubic_cell_side_angstrom": 14.203, "positions_angstrom": {"Ge": [[13.26, 5.65, 2.78], [4.08, 7.36, 13.43], [10.12, 5.65, 12.11], [4.13, 11.01, 13.09], [4.75, 6.73, 4.86], [6.98, 9.42, 11.82], [5.71, 12.3, 10.1], [8.01, 7.57, 0.37], [1.88, 5.92, 7.85], [2.9, 7.03, 3.23], [9.03, 1.09, 5.01], [11.38, 0.18, 4.26], [10.5, 7.61, 4.7], [9.08, 1.07, 1.59], [9.84, 9.02, 13.48], [4.36, 1.0, 2.44], [11.18, 6.31, 1.34], [12.99, 0.45, 7.62], [9.04, 6.69, 7.83], [2.47, 5.11, 1.66], [6.23, 4.92, 8.14], [6.66, 8.18, 2.36], [10.97, 11.67, 6.64], [1.2, 2.92, 1.92], [12.13, 12.21, 13.2], [1.71, 8.18, 10.79], [12.64, 5.93, 6.67], [11.15, 3.61, 9.76], [0.21, 11.82, 5.55], [9.39, 2.41, 7.21], [5.97, 13.48, 3.3]], "Sb": [[12.19, 2.31, 14.06], [1.25, 4.89, 11.07], [6.99, 3.11, 11.45], [12.14, 3.01, 7.3], [0.6, 13.36, 9.14], [0.5, 8.31, 4.26], [2.17, 9.0, 6.66], [8.25, 8.73, 5.73], [6.69, 0.35, 12.6], [0.98, 11.13, 12.13], [5.3, 2.28, 5.98], [9.13, 1.86, 9.91], [7.84, 10.38, 3.35], [11.89, 0.37, 11.91], [3.15, 0.68, 8.84], [2.11, 13.87, 0.08]], "Se": [[6.57, 10.83, 13.65], [10.83, 11.97, 4.33], [4.32, 8.44, 1.8], [9.19, 10.39, 7.51], [1.94, 10.18, 9.68], [2.42, 11.55, 6.31], [0.45, 5.95, 0.7], [9.25, 9.29, 11.19], [5.27, 3.19, 9.44], [0.02, 10.81, 3.47], [6.88, 6.29, 3.83], [7.85, 13.15, 10.56], [5.48, 11.27, 4.01], [1.33, 3.62, 8.84], [1.11, 8.69, 13.04], [14.03, 12.07, 0.44], [1.93, 0.59, 2.65], [11.65, 7.43, 13.29], [6.79, 0.03, 5.43], [4.33, 5.05, 6.58], [12.72, 10.93, 11.28], [8.15, 4.57, 6.68], [9.07, 1.85, 13.54], [4.81, 13.0, 8.06], [6.6, 7.12, 12.63], [14.15, 6.86, 9.84], [2.96, 1.28, 6.31], [8.95, 5.43, 0.86], [10.86, 5.26, 4.9], [10.78, 6.01, 9.59], [4.76, 8.75, 6.09], [0.7, 5.57, 5.64], [10.36, 11.14, 0.28], [8.74, 2.74, 3.21], [11.22, 0.01, 1.72], [0.22, 0.59, 11.3], [6.97, 6.83, 9.2], [13.98, 14.18, 5.42], [3.5, 11.93, 1.09], [12.32, 8.4, 5.99], [4.04, 4.97, 14.09], [4.27, 13.3, 11.73], [4.39, 1.52, 0.17], [7.65, 13.35, 1.64], [13.36, 3.15, 3.09], [13.17, 11.09, 7.45], [12.21, 4.14, 11.94], [10.75, 13.72, 7.83], [4.83, 3.02, 3.54], [0.62, 2.37, 13.87], [10.73, 8.43, 2.47], [5.62, 9.91, 9.96], [3.44, 6.51, 10.71]]}}, "density": {"method": "The volume that VASP's r²SCAN+rVV10 gave after the learned potential's quench.", "known_error": "It was about 4% under the measured density in 32 chalcogenide glasses and films.", "g_per_cm3": 4.86}, "thermal_conductivity": {"method": "Calculated by the harmonic theory of Allen and Feldman, in r²SCAN+rVV10 without spin, by our plane-wave PAW DFT code. That relaxed the cell's atoms again at its volume, to 0.003 eV/Å, and found its force constants by perturbation theory, at 300 eV and Γ. They were interpolated to 4×4×4 wavevectors, with the long-ranged forces of the Born charges. A mode's diffusivity sums its couplings to the others by the heat flux, and we gave that sum's delta function a Gaussian's standard deviation of 0.39 meV, which is four spacings of the lower half of the modes. The modes have Bose–Einstein statistics, and the structure is frozen at every temperature. Anharmonicity, the long free paths of sound waves, any electrons' heat and a film's interfaces are left out.", "known_error": "It usually reads low, and it failed its check on changes. For about 35 chalcogenide glasses and films at room temperature, it gave a median of about 0.75 of the measured value, and 0.6 to 1.15 for eight in ten. Most bulk selenides read about 0.7, as did Ge₂Sb₂Te₅, the best-measured film, while one laboratory's films and two Te-rich glasses mostly read high. It followed the changes among bulk Ge–Ga–Se glasses, but among like tellurides it did worse than assuming none. Other temperatures are unchecked, and many such glasses soften or crystallise below 600 K.", "at_300_k_w_per_m_k": 0.18, "along_x_y_and_z_at_300_k_w_per_m_k": [0.185, 0.175, 0.179], "by_temperature_w_per_m_k": {"100 K": 0.161, "150 K": 0.172, "200 K": 0.176, "250 K": 0.178, "300 K": 0.18, "400 K": 0.181, "500 K": 0.182, "600 K": 0.182}}, "dielectric_response": {"method": "Perturbation theory in r²SCAN+rVV10 by our DFT code, on one shifted k-point, with the ions' part from the harmonic modes at Γ. One soft mode can dominate that part in a cell.", "known_error": "These weren't checked against measurements, and defect levels in a quenched cell's gap can inflate them. In 99 chalcogenide cells the electronic constant was a median 6% above that of a method in VASP, and the static one 9%. In this cell, the program warned that the k-points may be too few for this response.", "electronic_dielectric_constant": 11.2, "static_dielectric_constant": 22.2, "mean_born_charges_e": {"Ge": 2.2, "Sb": 2.18, "Se": -1.94}}, "run_times": ["r²SCAN+rVV10 relaxation, perturbation theory with a field and Allen–Feldman sums in our DFT code (100 atoms): 1,541 s on 16 vCPUs (AMD EPYC)."]}